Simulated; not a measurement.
{"formula": "CaIn2As2", "space_group": "R-3m", "property": "orbital make-up of the electronic states", "method": {"name": "r²SCAN+rVV10, with Löwdin's projections of the states", "program": "our DFT code", "known_error": "In our tests on 61 crystals, our DFT code and VASP agreed within 0.05 eV on a centre and 1 point on a share nine times in ten, but another choice of orbitals often changes a share by 10 to 60% of itself, and typically moves a centre by 0.1 eV, or by 0.3 for an early metal's d and 0.7 for a metal's p."}, "notes": ["Our DFT code projects the states on free atoms' orbitals, made orthogonal by Löwdin's method, and our own script averages over energy, so counts and shares are approximate.", "A shell's centre is the mean energy of the middle 80% of its filled states, over all its element's atoms, and its marks are the means around their 10% and 90% points. Its count includes its share of the bonds, so a formally empty shell has one too.", "Energies are from the valence-band top, and states are counted down to −17 eV. A shell may have gaps between its marks, so its centre is a mean and needn't be a level. Weight in a distant band can pull a mark far out, and the centre too.", "The shares of the highest filled and the lowest empty state are means over any states that are degenerate with them. Those within 0.3 eV can differ, since a flatter band nearby can outweigh that state.", "The rest of the states lies in shells that aren't named, such as most elements' outer s, or in no orbital, as between the atoms. Most metals' empty p shells aren't projected on, so their neighbours' counts and shares take in part of that weight.", "The empty d shell of Ca is projected on for the shares, and not for the counts.", "The d shell of Ca is wide enough to take in part of the neighbours' states, so its weight in the filled states can be too high.", "These states are calculated without spin–orbit coupling, which would split In 5p."], "caution": "The crystal's structure or ground state is in some doubt; see the notes after the results.", "structure": {"cell": {"a": 4.161, "c": 26.511}, "sites": [["Ca", "3a", 0, 0, 0], ["In", "6c", 0, 0, 0.4476], ["As", "6c", 0, 0, 0.265]], "relaxed_in": "r²SCAN+rVV10", "starting_structure": "a calculated one from the Alexandria database"}, "values": {"filled_shells": {"In 5s": {"electrons_per_atom": 1.1, "centre_eV": -6.35, "lower_mark_eV": -10.8, "upper_mark_eV": -3.1}, "In 5p": {"electrons_per_atom": 1.8, "centre_eV": null, "lower_mark_eV": null, "upper_mark_eV": -1.8}, "As 4s": {"electrons_per_atom": 1.6, "centre_eV": -11.31, "lower_mark_eV": -12.4, "upper_mark_eV": -7.7}, "As 4p": {"electrons_per_atom": 4.2, "centre_eV": -3.15, "lower_mark_eV": -6.1, "upper_mark_eV": -1.6}}, "shares_within_0.3_eV_of_the_valence_band_top_percent": {"As 4p": 68, "In 5p": 19, "In 5s": 6, "Ca 3d": 3, "As 4s": 2, "the rest": 3}, "shares_within_0.3_eV_of_the_conduction_band_bottom_percent": {"In 5s": 48, "As 4p": 15, "As 4s": 8, "Ca 3d": 6, "In 5p": 2, "the rest": 21}, "shares_of_the_highest_filled_state_percent": {"As 4p": 70, "In 5p": 24, "In 5s": 2, "As 4s": 1, "the rest": 2}, "shares_of_the_lowest_empty_state_percent": {"As 4s": 37, "In 5s": 36, "In 5p": 7, "As 4p": 6, "Ca 3d": 2, "the rest": 13}}, "ground_state": {"method": "r²SCAN+rVV10", "program": "our DFT code", "energy_above_hull_meV_per_atom": 0, "magnetic_order": "none"}, "notes_on_the_results": {"notes": ["Part of In 5p lies far down, among the s bands, which pull its lower mark down to −11.4 eV, and can pull its centre too, which comes out at −4.51 eV, so neither is given as a value.", "The remaining notes are on the crystal's structure and ground state.", "In r²SCAN+rVV10, a gap as narrow as this crystal's is often half the real one, or less."]}, "run_times": {"this_property": ["Our DFT code, r²SCAN+rVV10 single point with density of states, 2 runs (5 atoms, 8×8×8 k-mesh, 16×16×16 k-mesh for the density of states): 13 s each on 16 vCPUs (AMD EPYC).", "Of these, the runs added for the analysis of the shells (methods run: r²SCAN+rVV10) used 3.5 vCPU-minutes.", "Of these, the runs added for the analysis of the band edges (methods run: r²SCAN+rVV10) used 3.5 vCPU-minutes.", "A calculation may also rest on runs that weren't added for it."]}}